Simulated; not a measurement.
{"formula": "C6H12N6O10Zn", "space_group": "P-1", "property": "effective masses", "method": {"name": "r²SCAN+rVV10 without spin–orbit coupling or phonons, as the bare bands' conductivity masses, averaged over each edge's carriers at 300 K", "program": "The DFT code and BoltzTraP2 26.3.1"}, "notes": ["A carrier's mass is the harmonic mean over directions.", "The distance to the next band is the least at one k-point, among the states within 0.1 eV of the edge.", "A density-of-states mass gives the effective density of states at 300 K, and can lie under the conductivity mass where a band isn't parabolic.", "Values are capped at 50 mₑ. A heavier mass is only rough, and the interpolation's noise can make it far too light.", "Coordinates of k are in the reciprocal axes of the conventional cell.", "The remaining notes are on the crystal's structure and ground state.", "The gap in r²SCAN+rVV10 is typically 20 to 30% too narrow, by our tests."], "caution": "Some of these results are doubtful; see the notes after them.", "values": {"electron_mass_mₑ": 19, "electron_masses_by_direction_mₑ": {"at 4° from [101]": 8.3, "at 14° from [011]": 42, "at 20° from [110]": "over 50"}, "electron_density_of_states_mass_mₑ": 17, "effective_density_of_conduction_states_at_300_K_per_cm3": 1.7e+21, "conduction_bottom_at": "near k = (0.11, −0.64, 0.32)", "distance_to_the_next_conduction_band_eV": 0.08, "hole_mass_mₑ": 2.6, "hole_masses_by_direction_mₑ": {"along [101]": 0.87, "at 17° from [011]": "over 50", "at 19° from [110]": "over 50"}, "hole_density_of_states_mass_mₑ": 12, "effective_density_of_valence_states_at_300_K_per_cm3": 1e+21, "valence_top_at": "Γ", "distance_to_the_next_valence_band_eV": 0.15}, "structure": {"cell": {"a": 6.146, "b": 7.479, "c": 7.887, "alpha": 103.77, "beta": 101.89, "gamma": 109.22}, "sites": [["Zn", "1a", 0, 0, 0], ["C", "2i", 0.3542, 0.1209, 0.3652], ["C", "2i", 0.395, 0.7661, 0.3058], ["C", "2i", 0.4908, 0.0924, 0.5153], ["O", "2i", 0.0479, 0.2301, 0.5764], ["O", "2i", 0.1608, 0.8769, 0.809], ["O", "2i", 0.2284, 0.5105, 0.8058], ["O", "2i", 0.2403, 0.5061, 0.5315], ["O", "2i", 0.2494, 0.2973, 0.0436], ["N", "2i", 0.1714, 0.4149, 0.6354], ["N", "2i", 0.2496, 0.9795, 0.2044], ["N", "2i", 0.2719, 0.8014, 0.1707], ["H", "2i", 0.0855, 0.8408, 0.6769], ["H", "2i", 0.1799, 0.7572, 0.8259], ["H", "2i", 0.2134, 0.3605, 0.9514], ["H", "2i", 0.3278, 0.2589, 0.3769], ["H", "2i", 0.3998, 0.6183, 0.2725], ["H", "2i", 0.4198, 0.3205, 0.0686]], "relaxed_in": "r²SCAN+rVV10", "starting_structure": "a measured one from the Crystallography Open Database"}, "ground_state": {"method": "r²SCAN+rVV10", "program": "dft", "energy_above_hull_meV_per_atom": 422, "magnetic_order": "none"}, "notes_on_the_results": {"notes": ["Electrons, whose edge lies at a point near k = (0.11, −0.64, 0.32): 8.29 mₑ at 4° from [101], 42.3 at 14° from [011] and 89 at 20° from [110], with a harmonic mean of 19.3. Their density-of-states mass, with all bands and valleys, is 16.5 mₑ. At the edge's own wavevector, the next band lies 0.26 eV higher. Among the states within 0.1 eV of the edge, that vertical distance falls to about 0.08 eV.", "Holes, whose edge lies at Γ: 0.87 mₑ along [101], 270 at 17° from [011] and 670 at 19° from [110], with a harmonic mean of 2.58. Their density-of-states mass, with all bands and valleys, is 11.8 mₑ. At the edge's own wavevector, the next band lies 0.25 eV lower. Among the states within 0.1 eV of the edge, that vertical distance falls to about 0.15 eV.", "HSE06 puts the conduction bottom at zone-boundary point k = (0, 0.5, −0.5), so the electrons' masses may differ from these.", "HSE06 puts the valence top at zone-boundary point k = (−0.5, 0.5, 0.5), so the holes' masses may differ from these.", "The remaining notes are on the crystal's structure and ground state.", "Its volume ends 6% smaller than in the measured structure from which it began. The calculation leaves out thermal and zero-point expansion."], "on_the_method": {"known_error": "We have no test on bands as narrow as its electrons', whose masses depend strongly on the functional, and whose real carriers often hop as small polarons, while in our tests the holes' masses of nine semiconductors were 13% off HSE06's."}}, "run_times": {"this_property": ["r²SCAN+rVV10 single point with band energies, 6 runs (35 atoms, 36 k-points): from 8 s (bands at 2 k-points) to 26 s (bands at 320 k-points) on 16 vCPUs (AMD EPYC), summing to 1.7 min.", "BoltzTraP2, band interpolation and Boltzmann transport (35 atoms, 5 bands, 648 irreducible k-points): 9 s on 4 vCPUs (Intel Xeon).", "Together these used 28 vCPU-minutes."]}}